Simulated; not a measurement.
{"formula": "InGaAs2", "space_group": "P-4m2", "property": "point defect", "of": {"defect": "Ce on In's site"}, "method": {"name": "r²SCAN+rVV10 supercell at one k-point, searched from several starting structures in PBEsol, corrected for its size, and set against HSE06's band edges", "program": "VASP 6.6.1, with our DFT code for the band edges and the permittivity, and pydefect 0.10.1 for the correction", "known_error": "Levels of a 4f shell weren't checked against measurement, but in r²SCAN Eu's lay 1.1 and 2.9 eV nearer the valence band, in two crystals, than an empirical model of spectra puts them; formation energies were 0.5 eV off for Schottky and Frenkel pairs, nearly all in halides, and a like calculation of neutral oxygen vacancies was 0.8 eV off."}, "notes": ["Where Ce has a partly filled d or f shell, its levels are less sure, since r²SCAN misplaces such a shell. Spin–orbit coupling is left out, though it is strong in the f shell of Ce."], "caution": "Some of these results are doubtful; see the notes after them.", "structure": {"cell": {"a": 4.136, "c": 5.898}, "sites": [["In", "1a", 0, 0, 0], ["Ga", "1c", 0.5, 0.5, 0.5], ["As", "2g", 0, 0.5, 0.2702]], "relaxed_in": "r²SCAN+rVV10", "starting_structure": "a calculated one from the Materials Project"}, "values": {"host_band_gap_eV": 0.7, "stable_charges": [1, 0], "transition_levels": [{"charges": "+1/0", "above_valence_band_eV": 0.06, "below_conduction_band_eV": 0.64}], "formation_energy_with_fermi_level_at_valence_band_top_eV": {"+2": 3.06, "+1": 2.39, "0": 2.45}, "formation_energy_with_fermi_level_in_mid_gap_eV": 2.45, "growth_for_these_energies": {"favours_the_defect": "most", "chemical_potentials_from_elements_at_0_K_eV": {"Ce": -3.44, "In": -0.72}, "in_equilibrium_with": ["the phases into which the crystal would decompose, in its place", "solid GaAs from the Materials Project", "solid CeAs from the Materials Project"]}, "unpaired_electrons": {"+1": 0, "0": 1}}, "ground_state": {"method": "r²SCAN+rVV10", "program": "our DFT code", "energy_above_hull_meV_per_atom": 23, "magnetic_order": "none"}, "notes_on_the_results": {"notes": ["Charges from +2 to −3 were calculated, in a supercell of 48 atoms whose images lie 11.0 Å apart. There, at one mean-value k-point, away from Γ, VASP relaxed 25 defect structures with PBEsol, and then, with r²SCAN+rVV10, the best at each charge that the defect held. A relaxation stops, often at its first step in the second functional, once it is predicted to gain under 4 meV more in the first or 8 meV in the second, and that gain is counted. One that runs out of steps may have up to 50 meV left. The size correction (after Kumagai and Oba) uses a static permittivity of 14.7 to 15.3 by axis. Across a direct gap of only 0.37 eV that permittivity may be too large, and so the correction too small.", "Aligned by the mean electrostatic potential, HSE06's valence-band top lies 0.15 eV below r²SCAN+rVV10's, and its conduction-band bottom 0.21 eV above r²SCAN+rVV10's, whose gap is 0.34 eV with the supercell's settings. Unless it is said below, a deep level stays put while those edges move, so its depth changes by that edge's shift.", "At a charge of +1, it has 3 As at 2.72 to 2.75 Å, 2 Ga at 3.20 Å and 1 In at 3.20 Å, where In had 4 As at 2.61 Å (of which 1 As is now 3.59 Å away), and lies 1.5 Å off the site. At a charge of 0, with one unpaired electron and 96% of the atoms' spin on one Ce, it has 4 As at 2.77 to 3.19 Å and 1 In at 3.34 Å, where In had 4 As at 2.61 Å, and lies 1.1 Å off the site.", "These energies put the crystal 23 meV per atom above its competing phases of other formulas, which is within the functional's error, so it is taken as level with them, which narrows the chemical potentials' range or fixes them.", "With the Fermi level at the valence-band top, the formation energy is 4.54 eV at a charge of −1, 6.07 eV at −2 and 8.11 eV at −3. By these runs those charges are never stable, and in a larger cell the defect may not keep them.", "At a charge of +2, where it isn't stable, the last carriers may be the band's own, which only so small a cell holds near the defect. The level (+1/0) lies inside r²SCAN's own valence band, and would leave the gap if it moved with that edge to HSE06's. The level (+1/0) lies so near the valence-band top that the charge +1 may not be stable. Only the nearest neighbours are listed, so longer bonds may be left out.", "The remaining notes are on the crystal's structure and ground state.", "Another structure of this formula, one from Alexandria in space group I-42d, lies 15 meV per atom below the crystal.", "In r²SCAN+rVV10, a gap as narrow as this crystal's is often half the real one, or less."]}, "run_times": {"this_property": ["Our DFT code, r²SCAN single point, 2 runs (4 atoms): 5 s (96 k-points) and 10 s (392 k-points) on 4 vCPUs (AMD EPYC).", "Our DFT code, r²SCAN single point with band energies, 4 runs (4 atoms): from 6 s (216 k-points, bands at 3 k-points) to 14 s (216 k-points, bands at 138 k-points) on 4 vCPUs (AMD EPYC), summing to 34 s.", "Our DFT code, HSE06 single point with band energies (4 atoms, 245 k-points, bands at 1 k-point): 33 s on 16 vCPUs (AMD EPYC).", "Our DFT code, r²SCAN DFPT Γ-point phonons, permittivity and Born charges with their ground state (4 atoms, 392 k-points, further k-points of its own for the field's response): 38 s on 16 vCPUs (AMD EPYC).", "pydefect, finite-size charge corrections, 31 runs: 2 to 3 s each on 4 vCPUs (AMD EPYC), summing to 71 s.", "Its runs, timed or not, include those on the perfect crystal, and any on an element, but not those behind its hull of competing phases."]}}